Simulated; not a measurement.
{"title": "HCl splitting its H–Cl bond, from starts over GeCl and O, on bare rutile GeO₂(110) (after 1 HCl)", "sort": "a cation's further halogenation", "process": "chemical etching, by neutral molecules or atoms in a vacuum, with no ions, light or solvent", "equation": "*GeCl + HCl(g) → *GeCl–Cl + H (on 1 O)", "notation": "A star marks an atom that is bound to the rest of the solid, a dot a dangling bond, and (g) one molecule or atom in the gas. A cation is written with every halogen that touches it, shared ones included, and without its other anions, so that isn't its valence.", "surface": "bare rutile GeO₂(110). The surface had already been through *Ge + *O + HCl(g) → *Ge–Cl + *O–H. Each earlier step gave the lowest such product that a search found, whatever its barrier.", "molecules": ["HCl, hydrogen chloride"], "series": [{"series": "A molecule parts over two of the surface's atoms (the etchant: HCl; the proton's relay: none; the earlier steps: 1 × HCl on one cation; the atoms to which its halves are drawn: a cation and O)", "what_changes": "the surface and its site", "here": "bare rutile GeO₂(110); Ge and O"}, {"series": "A molecule parts over two of the surface's atoms (the etchant: HCl; the proton's relay: none; the surface: bare rutile GeO₂(110); the atoms to which its halves are drawn: Ge and O; the earlier steps' gas: HCl)", "what_changes": "the number of earlier steps on that atom", "here": "1"}, {"series": "A molecule parts over two of the surface's atoms (the etchant: HX; the proton's relay: none; the surface: bare rutile GeO₂(110); the earlier steps: 1 × HX on one Ge; the atoms to which its halves are drawn: Ge and O)", "what_changes": "the halogen X", "here": "Cl"}], "method": {"slab": "The slab was cut from the bulk crystal, with 4 trilayers, of which the lowest 2 are held. Its back is bare and relaxed. For this record DFT relaxed all but the 72 held atoms of the slab's 146 (Ge₄₈HO₉₆Cl), in a periodic cell of 10.62 by 10.62 Å at 72° (1.07 nm²) that is 27.5 Å high. The cell's sides and the held atoms' places were set beforehand, with our DFT code, another plane-wave PAW code.", "dft": "Plane-wave PAW DFT in VASP 6.6.1, with a cutoff of 500 eV, the Γ point alone, Gaussian smearing of 0.01 eV and a dipole correction. Each gas is one molecule in a box, at the same cutoff. The PAW datasets are VASP's Cl_h, Ge_d, H_GW and O_GW_new, whose projectors are applied in real space on slabs. Structures were converged on r²SCAN+rVV10's own forces, to 0.03 eV/Å unless a doubt says otherwise, by our optimiser, in which a learned potential only chooses the next point. Each energy is then a single point from a fresh start, with its total moment held at a whole number. Where a closed shell on a slab had orbitals that polarise easily, or a narrow gap, a start with opposed moments was tried too, and a triplet if that won, if the gap was narrow or, in r²SCAN+rVV10, if one atom had filled and empty levels close together. A molecule with a small gap was tried at other total moments. Other methods began from r²SCAN+rVV10's moments, and on a slab kept an open shell's total. The lowest state is given, and that search can miss a lower one. The values in HSE06-D3(BJ), rev-vdW-DF2 and RPBE are such single points on r²SCAN+rVV10's structures, and not those methods' own minima or saddles. RPBE has no dispersion term, so can put a state that dispersion binds, as it does a large adsorbed molecule, far too high. Short launches in RPBE start each run, seed its spins, and print the charges of r²SCAN+rVV10's orbitals, which they then hold still. Their energies and forces, of which VASP can warn, aren't used. HSE06's exact exchange is on VASP's coarser grid (PRECFOCK = Fast), which by an estimate puts about 1% of such cases off by 0.02 to 0.05 eV, or over 10% of a small value.", "search": "Paths were searched with the potential PET-MAD (PET-MAD-S 1.6, learned from r²SCAN without spin), with D3(BJ) added. From 6 choices of reacting atoms it relaxed 240 poses with the bonds half made, tried to climb from 18 of them to saddles, and drove the bonds from 78 other starts, and found 0 paths. The choices were of these sorts: over two atoms that aren't bonded; over two bonded atoms. A path, or another reaction altogether, may exist. Beside those counts, a second search from 31 new starts, with another learned potential, offered DFT no further path.", "zero_point_terms": "They are harmonic, from the vibrations of 12 atoms at and around the reacting bonds, with all the others held. DFT's are from central differences of 0.03 Å, which soften the turning of an X–H, so that a free H₂'s or HF's reads up to about 200i cm⁻¹. "}, "known_errors": ["This sort of step hasn't been checked against measurements. Where 17 saddles from the same search were set against experiments, mostly for small molecules on silicon and metals, r²SCAN+rVV10's energy from the gas was off by 0.38 eV on average (70% of their mean size), and too low in 16. These checks, and any counts of repeated searches, are from calculations in our DFT code, another code. The quickest 26 of 28 steps that were searched afresh in both codes had the same sort of outcome, though in one a search found only a part of the path. Their r²SCAN+rVV10 barriers and other energies differed by a mean 0.018 eV (under 2%), and by at most 0.05 eV but for two reaction energies (0.13 and 0.28 eV), whose searches probably found different products. The other 2 weren't compared.", "In a random 44 steps with a whole barrier, a harder search from another seed moved that by a mean 0.04 eV (3%), and lowered no highest saddle by over 0.05 eV, but in two it found only a barrier 0.3 or 0.5 eV (5 or 48%) higher. Of eight with a partial or stray path, it lowered one by 1.05 eV (75% of those barriers' mean). Of 11 with no barrier, it gave a saddle in one. ", "Energies are electronic ones, extrapolated to no smearing, with no zero-point, thermal or entropy terms and no spin–orbit coupling. They hold for this slab and coverage, and the slab's size wasn't varied for this case.", "A surface that earlier steps prepared may not be in its lowest form. "], "doubts": ["Binding on this face changes with the number of layers. On the bare slab, split water is bound about 0.1 eV (7%) more weakly than with five or six.", "Some of these results are doubtful; see the notes after them."], "reacting_bonds": {"mechanism_searched": "The molecule's Cl goes to Ge. Its H is drawn towards O, but may end elsewhere.", "where_the_product's_search_began": "over two atoms that aren't bonded", "bonds_to_form": ["Ge115–Cl147"], "bonds_to_break": ["Cl147–H148"], "pairs_that_the_search_drew_together": ["O142–H148"]}, "outcome": "No path for this step was found, so the barrier is unknown. The search ended thus: “The search with the potential found no path.” The product is the lowest that a separate search with the potential found, relaxed by DFT.", "values": [{"quantity": "barrier", "definition": "No path was found.", "eV": null}, {"quantity": "reaction energy, with further reactions", "definition": "The energy of the surface after the step less that of the reactants apart. It's negative where the step releases energy. It isn't that of the equation as written, since other bonds have changed too (in the surface after the step, Ge115–Cl145 parted).", "eV": {"r²SCAN+rVV10": -1.51, "HSE06-D3(BJ)": -1.48, "rev-vdW-DF2": -1.27, "RPBE": -0.51}, "agreement": "The slab's 3 methods with dispersion agree on the sign, and span 0.24 eV, or 16% of r²SCAN+rVV10's value. RPBE, without dispersion, has the same sign as r²SCAN+rVV10.", "zero_point_term_to_add_eV": {"r²SCAN+rVV10": 0.17}}], "states": {"about": "All of these are r²SCAN+rVV10's, unless a key names another method. An atom's number is its place in the cell, and a bonded neighbour is any atom within about 1.3 times the sum of the covalent radii, which at a saddle can be a mere contact. Energies count from the surface before the step, with any arriving gas far away. Stiff vibrations are the harmonic ones above 1300 cm⁻¹, of the atoms around the reacting bonds alone. A slab's gap and edges are those of the whole thin slab at its k-points, surface states and underside included, so they aren't the material's own. Where a molecule has no bound empty level, its LUMO is a state of its box. The dipole is the whole cell's, and is positive where its positive end is on top. Bader's charges are from VASP's smooth valence density, in basins that critic2 found, and in tests lay up to 0.23 e from those of our DFT code (about 6% of Si's, and 10% of H's). ", "in_order": [{"state": "the surface before the step", "is": "a minimum", "bonded_neighbours_Å": {"Ge115": "O127 1.89, O132 1.89, O133 1.91, O138 1.91, O103 2.00, Cl145 2.23", "O142": "Ge123 1.79, Ge124 1.79"}, "bader_charges_e": {"Ge115": 2.44, "O142": -1.21}, "gap_eV": {"r²SCAN+rVV10": 2.31, "HSE06-D3(BJ)": 3.54}, "band_edges_from_the_vacuum_eV": {"r²SCAN+rVV10": {"highest_filled": -8.17, "lowest_empty": -5.86}, "HSE06-D3(BJ)": {"highest_filled": -9.05, "lowest_empty": -5.51}}, "dipole_e_Å": 0.07}, {"state": "the arriving gas", "is": "a molecule of HCl", "lengths_Å": {"Cl147–H148": 1.28}, "stiff_vibrations_per_cm": [2979], "bonded_neighbours_Å": {"Cl147": "H148 1.28", "H148": "Cl147 1.28"}, "bader_charges_e": {"Cl147": -0.3, "H148": 0.3}, "homo_lumo_gap_eV": {"r²SCAN+rVV10": 7.79, "HSE06-D3(BJ)": 8.3}}, {"state": "the surface after the step", "is": "a minimum", "energy_eV": -1.51, "lengths_Å": {"Ge115–Cl147": 2.28, "Cl147–H148": 2.41, "O142–H148": 0.98}, "stiff_vibrations_per_cm": [3543], "bonded_neighbours_Å": {"Ge115": "O127 1.87, O133 1.87, O138 1.90, O132 1.90, O103 1.94, Cl147 2.28", "O142": "H148 0.98, Ge123 1.93, Ge124 1.94", "Cl147": "Ge115 2.28", "H148": "O142 0.98"}, "bader_charges_e": {"Ge115": 2.46, "O142": -1.3, "Cl147": -0.6, "H148": 0.69, "sum over the atoms from the gas": 0.09}, "gap_eV": {"r²SCAN+rVV10": 1.94, "HSE06-D3(BJ)": 2.96}, "band_edges_from_the_vacuum_eV": {"r²SCAN+rVV10": {"highest_filled": -7.63, "lowest_empty": -5.69}, "HSE06-D3(BJ)": {"highest_filled": -8.29, "lowest_empty": -5.34}}, "dipole_e_Å": 0.15, "other_bonds_since_the_reactants": "Ge116–Cl145 formed, and Ge115–Cl145 parted"}]}, "structures": {"about": "Positions in Å of the reacting groups and the atoms that hold them, with the vacuum along +z. The minima and saddles are r²SCAN+rVV10's. The slab is periodic in its plane, so two bonded atoms may be printed a cell apart.", "the surface before the step": "O103 8.79 2.52 14.75; Ge115 8.80 2.52 16.76; Ge123 5.83 4.18 16.86; Ge124 8.15 5.86 16.86; O127 9.33 4.33 16.71; O132 6.91 2.59 16.71; O133 10.70 2.41 16.65; O138 8.30 0.68 16.65; O142 6.99 5.02 17.93; Cl145 8.90 2.38 18.99", "the surface after the step": "O103 8.78 2.51 14.75; Ge115 8.78 2.51 16.68; Ge123 5.76 4.15 16.74; Ge124 8.21 5.89 16.74; O127 9.25 4.32 16.66; O132 6.89 2.61 16.64; O133 10.65 2.38 16.66; O138 8.28 0.68 16.64; O142 6.97 5.03 17.95; Cl145 11.28 4.32 19.00; Cl147 8.62 2.39 18.96; H148 7.39 4.44 18.61"}, "notes_on_the_results": {"doubts": ["By the surface after the step, Ge115–Cl145 parted too. The search didn't ask for that, and the energies include it."]}, "run_times": ["search for the lowest product with the learned potential PET-MAD and D3(BJ), 2 runs (146 to 148 atoms): 363 to 502 s each on 16 vCPUs (AMD EPYC).", "r²SCAN+rVV10 relaxation in VASP, with the learned potential PET-MAD choosing the steps, 4 runs (144 to 148 atoms): 863 to 4,294 s each on 32 vCPUs (AMD EPYC, Intel Xeon).", "r²SCAN+rVV10 single point in VASP, after a rough start in RPBE, 4 runs (144 to 148 atoms): 539 to 738 s each on 32 vCPUs (AMD EPYC).", "r²SCAN+rVV10 relaxation of a molecule in VASP, with the learned potential PET-MAD choosing the steps (2 atoms): 57 s on 8 vCPUs (AMD EPYC).", "r²SCAN+rVV10 single point of a molecule in VASP, after a rough start in RPBE (2 atoms): 91 s on 8 vCPUs (AMD EPYC).", "relaxations with the learned potential PET-MAD and D3(BJ) (146 atoms): 326 s on 8 vCPUs (AMD EPYC).", "search for the step's paths with the learned potential PET-MAD and D3(BJ), 2 runs (148 atoms): 6,674 to 8,740 s each on 16 vCPUs (AMD EPYC, Intel Xeon).", "starts for a second search with the learned potential PET-MAD and D3(BJ), 2 runs (148 atoms): 354 to 489 s each on 8 vCPUs (AMD EPYC, Intel Xeon).", "searches for saddles and their ends with a learned potential, and not DFT, 2 runs (148 atoms): 56 to 92 s each on one shared H100.", "rev-vdW-DF2 single point of a molecule in VASP, after a rough start in RPBE (2 atoms): 48 s on 8 vCPUs (AMD EPYC).", "RPBE single point of a molecule in VASP, after a rough start in RPBE (2 atoms): 26 s on 8 vCPUs (AMD EPYC).", "HSE06-D3(BJ) single point of a molecule in VASP, after a rough start in RPBE (2 atoms): 37 s on 8 vCPUs (AMD EPYC).", "rev-vdW-DF2 single point in VASP, after a rough start in RPBE, 2 runs (146 to 148 atoms): 739 to 802 s each on 16 vCPUs (AMD EPYC).", "RPBE single point in VASP, after a rough start in RPBE, 2 runs (146 to 148 atoms): 574 to 605 s each on 16 vCPUs (AMD EPYC).", "HSE06-D3(BJ) single point in VASP, after a rough start in RPBE, 2 runs (146 to 148 atoms): 1,464 to 1,470 s each on 32 vCPUs (AMD EPYC, Intel Xeon).", "r²SCAN+rVV10 force constants by finite differences in VASP, 2 runs (146 to 148 atoms): 12,847 to 13,518 s each on 32 vCPUs (AMD EPYC, Intel Xeon).", "r²SCAN+rVV10 force constants by finite differences in VASP (2 atoms): 359 s on 8 vCPUs (AMD EPYC)."]}